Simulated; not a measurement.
{"formula": "Sr2CaPt9", "space_group": "R-3m", "property": "optical response and colour of a metal", "method": {"name": "r²SCAN", "program": "dft", "known_error": "In our tests on 21 metals, its reflectance near 633 nm missed the measured one by 4 percentage points in the median, but by 19 to 28 in copper, TiN and AuAl₂, and in an earlier test by 38 in VN."}, "notes": ["The spectrum is that of independent particles, without local fields or spin–orbit coupling. The free electrons' damping isn't calculated, but taken as 0.1 eV. The transitions between bands are smeared by 0.1 eV, and their lifetimes, which would smooth peaks and dips, are left out.", "A reflectance is a flat surface's at normal incidence, and the colour is that of its mirror reflection in daylight. They and ε are means over polarisations. The film is free-standing and has that mean ε, and the sunlight is AM1.5G. The sphere is far smaller than the wavelength, and a value for a range is a mean over photon energy.", "The lowest plasmon is taken as the first energy at which ε₁ rises through zero with an ε₂ under 2, or under 5 if that zero is sharp."], "structure": {"cell": {"a": 5.437, "c": 26.723}, "sites": [["Sr", "6c", 0, 0, 0.1407], ["Ca", "3a", 0, 0, 0], ["Pt", "3b", 0, 0, 0.5], ["Pt", "6c", 0, 0, 0.332], ["Pt", "18h", 0.1659, 0.8341, 0.2509]], "relaxed_in": "r²SCAN", "starting_structure": "a calculated one from the Open Quantum Materials Database"}, "values": {"unscreened_plasma_energy_of_free_electrons_eV": 3.44, "least_unscreened_plasma_energy_over_polarisations_eV": 2.37, "polarisation_of_plasmon_and_onset": "across c", "lowest_plasmon_eV": null, "interband_onset_eV": null, "reflectance_percent": {"450 nm": 55, "550 nm": 61, "633 nm": 63, "650 nm": 64}, "permittivity_at_633_nm": {"ε1": -9.3, "ε2": 21}, "interband_ε2": {"0.5 eV": 70, "0.75 eV": 46, "1 eV": 49, "1.25 eV": 37, "1.5 eV": 37, "2 eV": 21, "3 eV": 10, "5 eV": 5.3}, "plasmonic_quality_−ε1/ε2_at_633_nm": 0.44, "colour_CIELAB": {"L*": 83, "a*": -2, "b*": 5, "C*": 6}, "sunlight_absorbed_by_an_opaque_piece_percent": 36, "daylight_through_a_10_nm_film_percent": 23, "width_of_hyperbolic_range_eV": 0.0, "absorption_of_a_small_sphere_in_water_um2_per_um3": {"400 to 700 nm": 18, "700 to 1350 nm": 4.0}, "mean_interband_ε2_from_800_to_2500_nm": 46}, "ground_state": {"method": "r²SCAN", "program": "dft", "energy_above_hull_meV_per_atom": 32, "magnetic_order": "none"}, "notes_on_the_results": {"notes": ["The free electrons' plasma energy is 3.44 eV (3.9 across c and 2.4 along c). The plasmon is given for light polarised across c, where the crystal conducts best. That polarisation's ε₁ first rises through zero at 0.82 eV, but with an ε₂ of 44 that is too damped to count as a plasmon. That polarisation has no plasmon up to 24 eV.", "For light polarised across c, the ε₂ of the transitions between bands is already over 1 at 0.3 eV, the lowest energy that is looked at, so no onset is given.", "At 633 nm, by axis, ε is −6.4 + 18i across c and −15 + 28i along c. Depending on the polarisation, it reflects 60% across c and 70% along c, a contrast of 10 points.", "The absorption of a small sphere of it in water has no strong, clear peak between 0.5 and 5 eV, but rises to 85 μm² per μm³ by 5 eV. The sphere's plasmon needs ε₁ near −3.5 and a small ε₂.", "From 0.3 eV, the lowest energy that is looked at, to 0.82 eV, ε₁ is negative for one polarisation and positive for another, and that is the widest of several such stretches. But to count as hyperbolic it has to be larger in size than ε₂ in both, and no such range is 0.05 eV wide. Within that stretch it comes nearest at 0.44 eV, where ε is −67 + 86i across c and 37 + 91i along c."]}, "run_times": {"this_property": ["r²SCAN single point with independent-particle optics (12 atoms, 256 k-points, 225 bands, k·p interpolation between the k-points): 3.2 min on 4 vCPUs (Intel Xeon)."]}}